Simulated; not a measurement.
{"guest": "Ru", "face": "MnP-type RhSi(011)", "about": "Ru in place of Si, from the face inwards. That bears on whether it gathers at the face of a growing film of RhSi, or is buried in it. The face was cut from the crystal with a = 5.57, b = 3.11, c = 6.39 Å, with Si outermost.", "method": "Plane-wave PAW DFT in VASP 6.6.1, with its usual datasets at 450 eV. rev-vdW-DF2 made the structures, from the proposals of the learned potential PET-MAD. RPBE, BEEF-vdW and r²SCAN+rVV10 are single points on those, with all lengths scaled to each one's own lattice. The face is an ideal one, in a small cell with no other defect, and energies are electronic unless they say otherwise. The slab is Rh32Si32, 9.8 Å thick with its lowest 20 atoms held, in a cell of 0.79 nm² by 23.6 Å. Its k-mesh is 3×3 for structures and 4×4 shifted for energies, which are extrapolated from a Gaussian smearing of 0.2 eV, and have a dipole correction. The slab's runs have no spin, and each state was tested for a magnet from one start in rev-vdW-DF2. Against rev-vdW-DF2's, lengths are +0.8% in RPBE, +0.5% in BEEF-vdW, -0.5% in r²SCAN+rVV10. The guest is counted from solid Ru, and the atom that it replaces from solid Si, which needn't be in equilibrium with this compound.", "search": "One Si atom was replaced in each of 4 of its planes. At each site, PET-MAD relaxed 32 starts up to 1.5 Å off the site, and DFT the lowest one or two that stayed within 2.4 Å of it and left the other atoms on theirs. Any structure in which whole planes of the film had slid was set aside, even if lower, since these values are for the unfaulted film. The guest may be lower between the atoms, on top of the face, or where a neighbour has filled the site, none of which is sought here, and nor is any barrier.", "known_errors": ["Our check against measurements, mostly quoted ones, had only lone atoms in pure metals, with no halogen and only two on a lattice site. It added the interstitials' zero-point energies. For the deepest H's energy against the enthalpy of solution in the bulk, in 14 cases (H), rev-vdW-DF2 was off by a mean 0.11 eV (24% of their mean size), and by 21% in the changes between them, which met our mark. The first figure is 42% in RPBE, 52% in BEEF-vdW and 23% in r²SCAN+rVV10. For the face's state against the deepest, beside the enthalpy of segregation, in 15 cases (C, S, Si and H), rev-vdW-DF2 was off by a mean 0.29 eV (23% of their mean size), and by 56% in the changes between them, which missed our mark. The first figure is 25% in RPBE, 25% in BEEF-vdW and 30% in r²SCAN+rVV10. Those on a lattice site were off by 0.70 eV (50%) and 0.75 eV (79%), against measurements that we had marked beforehand as weak.", "In random samples, the differences between a case's states and tops moved by a mean 0.01 eV (1% of their mean size) and at most 0.10 eV, in 174 cases, with two more k-points each way in rev-vdW-DF2. Lone atoms' formation energies then moved by a mean 0.01 eV (1% of their mean size) and at most 0.14 eV, in 171 cases. The Bader charges' grid wasn't tested.", "Our DFT code, a second code with its own datasets, differed on the energies between states and tops by a mean 0.02 eV (1% of their mean size) and at most 0.14 eV, in 122 cases, and in r²SCAN+rVV10 by a mean 0.02 eV (1% of their mean size) and at most 0.15 eV, in 122 cases. It didn't repeat the formation energies.", "On lattice sites, a larger slab moved those differences in rev-vdW-DF2 by a mean 0.11 eV (13% of their mean size) and at most 0.53 eV, in 18 cases, and the formation energies by a mean 0.09 eV (5% of their mean size) and at most 0.59 eV, in 20 cases.", "Between the atoms, a larger slab moved those differences in rev-vdW-DF2 by a mean 0.08 eV (4% of their mean size) and at most 0.37 eV, in 9 cases, and the formation energies by a mean 0.05 eV (4% of their mean size) and at most 0.20 eV, in 9 cases.", "With three times the starts, on the same potential, 1 of 119 states and 1 of 15 tops were new or over 0.05 eV lower."], "sites": [{"site_under_the_outermost_atoms_Å": 0.0, "the_guest_lies": "in the site", "formation_energy_eV": {"rev-vdW-DF2": 3.37, "RPBE": 3.16, "BEEF-vdW": 3.06, "r²SCAN+rVV10": 3.46, "range": "0.40 eV, 12% of their mean size", "signs": "agree"}, "energy_over_that_at_4.2_Å_eV": {"rev-vdW-DF2": -0.6, "RPBE": -0.66, "BEEF-vdW": -0.75, "r²SCAN+rVV10": -0.71, "range": "0.15 eV, 22% of their mean size", "signs": "agree"}, "in_rev-vdW-DF2": {"move_off_the_site_Å": 0.49, "height_over_the_clean_face's_outermost_atoms_Å": 0.37, "nearest_neighbours_Å": {"Si": [2.39], "Rh": [2.52, 2.54, 2.62, 2.63]}, "bader_charge_e": -0.08, "largest_move_of_a_film_atom_Å": 0.18, "it_and_its_neighbours_Å": "Ru 0.00 0.00 0.37; Si -1.09 -1.31 -1.31; Rh -2.18 0.80 -0.63; Rh 1.29 -1.81 -0.86; Rh 2.34 0.70 -0.56; Rh 0.05 2.41 -0.69"}}, {"site_under_the_outermost_atoms_Å": 1.4, "the_guest_lies": "in the site", "formation_energy_eV": {"rev-vdW-DF2": 3.44, "RPBE": 3.33, "BEEF-vdW": 3.33, "r²SCAN+rVV10": 3.65, "range": "0.32 eV, 9% of their mean size", "signs": "agree"}, "energy_over_that_at_4.2_Å_eV": {"rev-vdW-DF2": -0.52, "RPBE": -0.49, "BEEF-vdW": -0.47, "r²SCAN+rVV10": -0.51, "range": "0.05 eV, 10% of their mean size", "signs": "agree"}, "in_rev-vdW-DF2": {"move_off_the_site_Å": 0.4, "height_over_the_clean_face's_outermost_atoms_Å": -1.4, "nearest_neighbours_Å": {"Si": [2.34, 2.75], "Rh": [2.47, 2.51, 2.53, 2.58, 2.59, 2.8]}, "bader_charge_e": -0.13, "largest_move_of_a_film_atom_Å": 0.51, "it_and_its_neighbours_Å": "Ru 0.00 0.00 -1.40; Si 1.07 1.48 0.06; Rh 0.73 0.48 -3.70; Rh 2.22 -0.63 -0.41; Rh -1.28 1.99 -0.49; Rh -0.04 -2.38 -0.40; Rh -2.42 -0.62 -0.73; Si -0.19 2.51 -2.50; Rh -1.39 -1.39 -3.40"}}, {"site_under_the_outermost_atoms_Å": 2.6, "the_guest_lies": "in the site", "formation_energy_eV": {"rev-vdW-DF2": 3.78, "RPBE": 3.61, "BEEF-vdW": 3.51, "r²SCAN+rVV10": 3.93, "range": "0.42 eV, 11% of their mean size", "signs": "agree"}, "energy_over_that_at_4.2_Å_eV": {"rev-vdW-DF2": -0.18, "RPBE": -0.21, "BEEF-vdW": -0.29, "r²SCAN+rVV10": -0.23, "range": "0.11 eV, 48% of their mean size", "signs": "agree"}, "in_rev-vdW-DF2": {"move_off_the_site_Å": 0.33, "height_over_the_clean_face's_outermost_atoms_Å": -2.37, "nearest_neighbours_Å": {"Si": [2.4, 2.52, 2.62], "Rh": [2.56, 2.57, 2.57, 2.59, 2.6, 2.79]}, "bader_charge_e": -0.18, "largest_move_of_a_film_atom_Å": 0.47, "it_and_its_neighbours_Å": "Ru 0.00 0.00 -2.37; Si 2.11 0.69 -1.45; Si 1.01 1.46 -4.16; Rh 2.10 -0.71 -3.65; Rh -1.27 2.02 -3.32; Rh -0.21 1.19 -0.11; Rh -1.39 -1.40 -0.70; Rh -0.13 -2.44 -3.28; Si 0.86 -0.96 -0.10; Rh -2.49 -0.54 -3.51"}}, {"site_under_the_outermost_atoms_Å": 4.2, "the_guest_lies": "in the site", "formation_energy_eV": {"rev-vdW-DF2": 3.96, "RPBE": 3.82, "BEEF-vdW": 3.81, "r²SCAN+rVV10": 4.17, "range": "0.36 eV, 9% of their mean size", "signs": "agree"}, "in_rev-vdW-DF2": {"move_off_the_site_Å": 0.32, "height_over_the_clean_face's_outermost_atoms_Å": -4.16, "nearest_neighbours_Å": {"Si": [2.41, 2.58], "Rh": [2.47, 2.5, 2.57, 2.6, 2.64, 2.78]}, "bader_charge_e": -0.1, "largest_move_of_a_film_atom_Å": 0.39, "it_and_its_neighbours_Å": "Ru 0.00 0.00 -4.16; Si -1.18 -1.43 -2.63; Rh -0.10 -0.96 -6.43; Rh 1.21 -2.02 -3.31; Rh -2.25 0.80 -3.21; Si -2.28 -0.54 -5.25; Rh -0.03 2.50 -3.47; Rh 2.37 0.61 -3.18; Rh 1.20 1.55 -6.13"}}], "run_times": ["rev-vdW-DF2 single points on a crystal at several volumes in VASP, 3 runs (2 to 8 atoms): 370 to 872 s each on 16 vCPUs (AMD EPYC).", "RPBE single points on a crystal at several volumes in VASP, 3 runs (2 to 8 atoms): 23 to 295 s each on 16 vCPUs (AMD EPYC).", "BEEF-vdW single points on a crystal at several volumes in VASP, 3 runs (2 to 8 atoms): 384 to 846 s each on 16 vCPUs (AMD EPYC).", "r²SCAN+rVV10 single points on a crystal at several volumes in VASP, 3 runs (2 to 8 atoms): 132 to 819 s each on 16 vCPUs (AMD EPYC).", "a search with the learned potential PET-MAD, 5 runs (64 atoms): 43 to 80 s each on 16 vCPUs (AMD EPYC).", "rev-vdW-DF2 relaxation of a slab in VASP, with the learned potential PET-MAD choosing the steps, 8 runs (64 atoms): 689 to 1,600 s each on 16 vCPUs (AMD EPYC, Intel Xeon).", "rev-vdW-DF2 single point on a slab in VASP, with Bader's charges by critic2, 5 runs (64 atoms): 526 to 924 s each on 16 vCPUs (AMD EPYC, Intel Xeon).", "RPBE, BEEF-vdW and r²SCAN+rVV10 single points on a slab in VASP, 5 runs (64 atoms): 2,163 to 4,194 s each on 16 vCPUs (AMD EPYC, Intel Xeon).", "rev-vdW-DF2 test for spin in VASP, 5 runs (64 atoms): 1,634 to 5,356 s each on 16 vCPUs (AMD EPYC, Intel Xeon)."]}